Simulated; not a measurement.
{"formula": "MgPtSn", "space_group": "Pnma", "property": "Mössbauer parameters", "of": {"nucleus": "119Sn"}, "method": {"name": "r²SCAN", "program": "dft", "known_error": "In our tests its isomer shifts missed 27 measured ones by 0.12 mm/s on average, and its splittings were typically a quarter off, and too large for tin(II)."}, "notes": ["The parameters are for atoms at rest. Velocities are for the γ ray of 23.87 keV. The splitting has the sign of eQVzz, for the excited level's tabulated quadrupole moment Q of −132 mb (Stone, IAEA, INDC(NDS)-0833, 2021).", "The isomer shift is against CaSnO₃ or SnO₂, from the density at the nucleus by a straight line that is fitted to the measured shifts of 27 sites. How well it ranks similar crystals hasn't been tested.", "Spin–orbit coupling is left out, which can move the gradients at and beside Pt and Sn. In our tests it moved some heavy elements' by next to nothing, and Bi's in Bi₂Se₃ by over half."], "caution": "The crystal's structure or ground state is in some doubt; see the notes after the results.", "structure": {"cell": {"a": 6.742, "b": 4.039, "c": 8.621}, "sites": [["Mg", "4c", -0.0197, 0.25, 0.1778], ["Pt", "4c", 0.2206, 0.25, 0.6486], ["Sn", "4c", 0.3283, 0.25, 0.9451]], "relaxed_in": "r²SCAN", "starting_structure": "a guess, made by putting other elements into a known structure and scaling its cell"}, "values": {"sites": {"Sn": {"isomer_shift_mm_per_s": 1.65, "quadrupole_splitting_mm_per_s": 1.08, "Vzz_1e21_V_per_m2": -12.4, "asymmetry": 0.55, "Vzz_axis": "along c"}}}, "ground_state": {"method": "r²SCAN", "program": "dft", "energy_above_hull_meV_per_atom": 92, "magnetic_order": "none"}, "notes_on_the_results": {"notes": ["By Löwdin's projections, Sn's valence shell holds 1.53 s and 3.21 p electrons, of which the p orbital along the axis of Vzz holds 1.20 electrons, and the two across it 1.01 each on average. These counts move charge from anions to cations, so they compare only between sites with like neighbours, and to about 0.03 electron. In our tests an imbalance of under 0.2 electron followed the gradient poorly. In a few test crystals an s electron was worth about +3.6 mm/s of shift, and a p electron −0.4.", "The remaining notes are on the crystal's structure and ground state.", "The crystal's relaxation moved far from the starting structure.", "The crystal lies 92 meV per atom above another structure of this formula, one from OQMD in space group F-43m."]}, "run_times": {"this_property": ["r²SCAN single point with electric field gradients (12 atoms, 840 k-points): 20 s on 16 vCPUs (Intel Xeon).", "r²SCAN single point with electric field gradients (12 atoms, 360 k-points): 47 s on 4 vCPUs (Intel Xeon).", "r²SCAN single point (12 atoms, 360 k-points): 68 s on 4 vCPUs (Intel Xeon).", "Together these used 13 vCPU-minutes."]}}